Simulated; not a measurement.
{"material": "amorphous SiO₂/largely crystalline HfO₂ with an oxide layer of Pr, at 10.9×10¹⁴ cations/cm²", "family": "thinner and thicker dipole layers between amorphous silica and largely crystalline hafnia", "design": {"dopant": "Pr", "codopant": null, "share": 50, "cations": 12}, "added_cations_1e14_per_cm2": {"Pr": 10.88}, "method": "Learned potentials made this structure. NEP89 quenched the two films, and PET-MAD relaxed them, and then, with every mass set to 25 u, melted the middle of the stack at 5000 K, held it at 3200 K for 4.5 ps, cooled it to 1400 K in 9 ps and then to 100 K, and relaxed it. r²SCAN in our DFT code at 500 eV (PAW, Γ point, dipole correction) then relaxed it for up to 12 steps, towards 0.12 eV/Å. Atoms tagged 0 stayed where the potentials put them, and those tagged 2 moved as one body. The undoped stacks' and crystalline oxides' values were calculated beforehand in our DFT code, with the same PAW files. A threshold shift is the vacuum step of a blank, which is the same stack with a layer of HfO₂, less this stack's. The learned potential is poor for open 4f shells, so it melted La in place of Pr, and only the DFT relaxation tells the two apart. There Pr is trivalent, with its 4f electrons held in the core, so their levels are left out of the gap. The blank's layer has as many cations as this one. What HSE06 adds to the blank is taken from a blank with eight. No cell was tested for whether bonds still join the silica to the hafnia.", "check_against_measurements": "At this dose the method failed its check. With La, Al and Y, mean shifts from the blank were 0.37 V off, where predicting no shift gives 0.29, though the three came out in the measured order. From the stack with no layer, which wasn't the check's zero, they were 0.20 V off. The measured values were interpolated or scaled from other doses, and the other elements and quantities are unchecked at this one. No measured shift was compared for Pr.", "limits": "There is no silicon channel, gate metal or fixed charge, and the layer was put at the interface by hand. The potentials have no explicit long-range electrostatics. PET-MAD's energies favour large dipoles more than r²SCAN's do, so it probably exaggerates differences between layers. The slab's free faces can set its gap. The melt's height is fixed by an assumed volume for each oxide, which the added thickness mostly repeats.", "note": "This is one small glass. Its step scatters from glass to glass by 0.6 to 1.2 V, depending on the layer, so only the mean of many is a prediction. A state's shares are as our DFT code divides it among the atoms, and another division would give other shares.", "caution": "Some of these results are doubtful; see the notes after them.", "zero_of_the_shifts": "The blank only adds HfO₂ to HfO₂, which should shift nothing, yet its vacuum step lies 0.41 ± 0.05 V from that of the stack with no layer, for an unknown cause. So the zero of these shifts is unsure by about that much, and those from the blank were mostly more negative than the measured ones.", "threshold_shift_of_all_cells_V": {"mean": -0.858, "standard_error": 0.08, "cells": 127, "mean_from_the_stack_with_no_layer": -0.445}, "r2SCAN": {"vacuum_step_hafnia_less_silica_eV": -0.571, "slab_gap_eV": 3.757, "highest_filled_state_shares": {"Si": 0.0, "O": 0.95, "Hf": 0.04, "Pr": 0.0}, "lowest_empty_state_shares": {"Si": 0.01, "O": 0.43, "Hf": 0.04, "Pr": 0.53}, "threshold_shift_V": -1.182, "largest_force_left_eV_per_angstrom": 0.105, "dopants": {"Pr": {"effective_coordination_number": 5.52, "oxygen_bond_angstrom": 2.412, "share_of_its_oxygens_on_Si": 0.51, "share_of_its_oxygens_on_Hf": 0.33}}, "Si_O_Si_bridges": 41, "oxygens_on_one_Si": 14, "O_O_bonds": 0}, "structure_from_the_learned_potentials": {"cell_angstrom": [10.5, 10.5, 31.0], "elements": "Si O O O O O O O O O Si O Si O O Si Si Si O O O O Si O O O O O Si O O Si O O O Si Si O O O O O O O O Si O Si O O Si Si Si O Si Si Si Si O O Si O O Si O O O Si O O Si O O O Hf Hf Hf O O Hf Hf O O O O Hf O O O Hf O O Hf O O O Hf O O Hf Hf Hf O Hf O O O O Hf O Hf O O O Hf Hf O O O O Hf O Hf O Hf O O O O Hf O O O O O O O Hf O O O O Hf Hf Pr O Pr Pr O O O Pr Pr O O O O O Pr Pr O O O Pr Pr Pr O O O O O Pr Pr O", "tags": "101111111000101100001001001001001111110001001000101111111000110011000111211211111111222211121212121221211221222221112122212122121222112111211222111111111111111111111111111111", "positions_angstrom": [[8.966, 2.014, 13.43], [1.604, 3.578, 8.647], [8.92, 1.78, 9.604], [0.486, 2.903, 10.9], [9.521, 1.24, 12.094], [8.224, 9.769, 9.863], [4.699, 7.526, 12.937], [8.741, 8.791, 12.162], [5.268, 9.67, 10.746], [5.848, 6.997, 9.01], [1.526, 3.075, 7.114], [8.261, 9.441, 5.383], [10.148, 1.54, 10.615], [1.726, 1.472, 7.049], [9.964, 6.586, 11.88], [0.919, 6.85, 11.144], [8.939, 3.014, 6.029], [4.393, 4.19, 7.056], [9.164, 0.213, 7.506], [5.529, 4.785, 5.998], [4.459, 1.601, 10.099], [5.599, 0.946, 6.212], [9.341, 0.075, 5.888], [2.954, 10.324, 16.685], [7.541, 5.536, 7.567], [2.897, 3.779, 6.45], [4.92, 2.674, 12.473], [0.413, 10.182, 5.626], [8.28, 0.438, 8.826], [2.052, 7.081, 12.285], [4.138, 5.215, 8.289], [7.196, 8.347, 6.015], [1.206, 5.445, 10.387], [7.337, 6.721, 12.505], [0.466, 0.283, 10.045], [1.905, 0.426, 15.574], [1.378, 9.542, 9.507], [7.721, 1.072, 13.869], [1.435, 9.415, 7.866], [3.192, 10.084, 5.978], [8.231, 4.339, 5.326], [2.669, 1.069, 14.319], [5.116, 2.912, 7.752], [6.744, 0.899, 8.541], [8.248, 6.92, 9.927], [7.1, 5.345, 6.008], [7.702, 2.66, 7.053], [7.386, 6.855, 8.511], [2.802, 9.945, 10.117], [7.171, 6.848, 5.327], [1.57, 3.895, 10.199], [4.911, 5.726, 9.611], [4.509, 3.004, 10.946], [5.574, 1.093, 16.126], [4.302, 10.462, 9.782], [8.541, 7.347, 11.49], [6.23, 7.556, 13.47], [1.708, 10.411, 6.61], [7.702, 8.119, 7.544], [9.097, 1.572, 5.237], [10.416, 2.589, 15.958], [9.222, 2.454, 17.027], [4.488, 10.1, 8.207], [6.295, 1.896, 7.35], [0.862, 8.116, 10.128], [0.821, 9.756, 15.37], [5.653, 8.899, 6.033], [4.717, 10.113, 6.598], [10.487, 3.394, 6.54], [2.93, 3.54, 11.026], [3.592, 6.5, 12.339], [3.965, 6.35, 10.754], [4.768, 5.996, 25.762], [9.055, 5.947, 21.772], [0.031, 2.463, 20.538], [6.206, 9.499, 24.236], [10.476, 9.543, 20.265], [4.07, 0.895, 19.896], [10.15, 9.289, 18.228], [7.931, 0.738, 21.692], [2.631, 7.736, 21.509], [0.268, 4.057, 15.365], [6.603, 0.754, 20.192], [4.128, 7.733, 19.976], [2.326, 5.998, 25.711], [0.956, 2.498, 24.231], [10.018, 9.498, 25.762], [5.092, 0.749, 23.945], [6.66, 4.276, 20.232], [5.324, 2.565, 20.441], [9.648, 5.976, 18.293], [10.341, 7.748, 23.948], [5.284, 9.48, 20.262], [5.093, 7.747, 23.949], [8.456, 3.511, 13.334], [10.342, 4.249, 23.946], [7.917, 7.771, 21.693], [2.326, 2.499, 25.704], [6.5, 9.483, 22.069], [8.872, 4.247, 25.34], [6.209, 2.498, 24.241], [7.971, 4.223, 21.732], [10.018, 5.998, 25.762], [5.321, 6.045, 20.294], [6.684, 7.81, 20.102], [5.092, 4.247, 23.948], [2.368, 0.746, 23.749], [1.264, 4.179, 20.088], [0.957, 5.999, 24.236], [2.326, 9.502, 25.709], [3.62, 4.246, 25.337], [7.577, 2.501, 25.718], [7.62, 4.244, 23.755], [7.682, 9.511, 16.411], [2.676, 4.299, 21.569], [10.443, 5.949, 20.238], [7.62, 0.753, 23.756], [3.766, 2.529, 21.825], [7.619, 7.748, 23.754], [4.767, 9.497, 25.76], [3.62, 0.746, 25.334], [6.526, 2.507, 22.112], [6.206, 5.997, 24.238], [9.059, 9.56, 21.813], [3.621, 7.746, 25.338], [7.577, 9.501, 25.709], [9.296, 7.779, 20.158], [2.37, 4.25, 23.75], [3.764, 9.53, 21.698], [8.871, 7.747, 25.338], [10.02, 2.497, 25.76], [10.341, 0.747, 23.944], [1.255, 9.447, 21.977], [1.262, 2.484, 22.113], [4.767, 2.495, 25.763], [3.966, 3.505, 15.672], [1.256, 6.022, 21.997], [2.685, 0.755, 21.576], [7.577, 5.999, 25.711], [1.323, 7.683, 19.883], [6.5, 6.053, 22.062], [2.369, 7.748, 23.754], [0.957, 9.498, 24.234], [8.872, 0.748, 25.339], [1.281, 8.097, 17.096], [3.466, 7.465, 16.444], [5.155, 9.305, 16.012], [7.493, 0.762, 17.938], [3.788, 6.006, 21.759], [6.553, 9.114, 13.692], [7.154, 4.415, 15.823], [4.819, 5.687, 16.306], [7.056, 10.458, 11.678], [4.125, 4.257, 19.946], [1.286, 0.804, 20.087], [9.235, 0.862, 19.964], [9.087, 2.458, 21.995], [1.303, 1.798, 16.407], [2.488, 3.324, 13.892], [6.072, 2.704, 14.561], [9.262, 4.041, 20.051], [5.726, 9.612, 18.25], [5.388, 4.27, 10.303], [7.82, 4.266, 18.128], [8.827, 5.488, 14.619], [8.202, 7.787, 18.005], [10.1, 1.709, 14.565], [6.354, 6.886, 14.94], [9.602, 7.411, 15.706], [6.102, 5.982, 18.225], [5.916, 2.57, 18.372], [3.844, 1.891, 17.543], [9.067, 9.414, 14.621], [3.605, 5.238, 13.332]]}, "structure_after_r2SCAN": {"cell_angstrom": [10.5, 10.5, 31.0], "elements": "Si O O O O O O O O O Si O Si O O Si Si Si O O O O Si O O O O O Si O O Si O O O Si Si O O O O O O O O Si O Si O O Si Si Si O Si Si Si Si O O Si O O Si O O O Si O O Si O O O Hf Hf Hf O O Hf Hf O O O O Hf O O O Hf O O Hf O O O Hf O O Hf Hf Hf O Hf O O O O Hf O Hf O O O Hf Hf O O O O Hf O Hf O Hf O O O O Hf O O O O O O O Hf O O O O Hf Hf Pr O Pr Pr O O O Pr Pr O O O O O Pr Pr O O O Pr Pr Pr O O O O O Pr Pr O", "tags": "101111111000101100001001001001001111110001001000101111111000110011000111211211111111222211121212121221211221222221112122212122121222112111211222111111111111111111111111111111", "positions_angstrom": [[9.073, 2.005, 13.287], [1.604, 3.578, 8.647], [8.929, 1.782, 9.589], [0.515, 2.879, 10.883], [9.612, 1.113, 12.023], [8.236, 9.747, 9.827], [4.774, 7.611, 12.794], [8.838, 8.788, 12.072], [5.287, 9.714, 10.746], [5.848, 6.997, 9.01], [1.526, 3.075, 7.114], [8.261, 9.441, 5.383], [10.19, 1.518, 10.556], [1.726, 1.472, 7.049], [10.003, 6.565, 11.863], [0.974, 6.845, 11.139], [8.939, 3.014, 6.029], [4.393, 4.19, 7.056], [9.164, 0.213, 7.506], [5.529, 4.785, 5.998], [4.454, 1.626, 10.046], [5.599, 0.946, 6.212], [9.341, 0.075, 5.888], [3.302, 10.408, 16.372], [7.541, 5.536, 7.567], [2.897, 3.779, 6.45], [5.021, 2.703, 12.406], [0.413, 10.182, 5.626], [8.28, 0.438, 8.826], [2.091, 7.101, 12.289], [4.138, 5.215, 8.289], [7.196, 8.347, 6.015], [1.236, 5.429, 10.405], [7.396, 6.724, 12.439], [0.491, 0.283, 9.95], [2.213, 0.422, 15.27], [1.41, 9.53, 9.497], [7.778, 1.143, 13.72], [1.435, 9.415, 7.866], [3.192, 10.084, 5.978], [8.231, 4.339, 5.326], [2.892, 1.048, 13.968], [5.116, 2.912, 7.752], [6.744, 0.899, 8.541], [8.299, 6.889, 9.882], [7.1, 5.345, 6.008], [7.702, 2.66, 7.053], [7.386, 6.855, 8.511], [2.818, 9.947, 10.12], [7.171, 6.848, 5.327], [1.595, 3.881, 10.202], [4.912, 5.735, 9.598], [4.551, 3.015, 10.9], [5.884, 1.182, 15.895], [4.314, 10.48, 9.784], [8.594, 7.35, 11.425], [6.286, 7.593, 13.376], [1.708, 10.411, 6.61], [7.702, 8.119, 7.544], [9.097, 1.572, 5.237], [10.7, 2.628, 15.692], [9.596, 2.666, 16.851], [4.488, 10.1, 8.207], [6.295, 1.896, 7.35], [0.895, 8.102, 10.119], [1.133, 9.745, 15.098], [5.653, 8.899, 6.033], [4.717, 10.113, 6.598], [10.487, 3.394, 6.54], [2.966, 3.541, 11.017], [3.657, 6.554, 12.295], [3.934, 6.367, 10.696], [5.328, 6.281, 25.391], [9.589, 6.211, 21.43], [0.535, 2.752, 20.148], [6.766, 9.784, 23.865], [10.945, 9.845, 19.846], [4.565, 1.154, 19.564], [10.508, 9.545, 17.878], [8.453, 1.03, 21.312], [3.13, 8.02, 21.135], [0.556, 4.042, 14.958], [7.094, 1.024, 19.823], [4.641, 8.002, 19.678], [2.886, 6.283, 25.34], [1.516, 2.784, 23.859], [10.578, 9.783, 25.391], [5.652, 1.034, 23.573], [7.153, 4.546, 19.895], [5.833, 2.847, 20.068], [10.329, 6.329, 17.893], [10.9, 8.034, 23.577], [5.788, 9.745, 19.981], [5.653, 8.032, 23.578], [8.665, 3.511, 13.071], [10.902, 4.534, 23.575], [8.469, 8.046, 21.343], [2.886, 2.784, 25.333], [7.039, 9.776, 21.722], [9.432, 4.532, 24.968], [6.769, 2.783, 23.87], [8.506, 4.501, 21.366], [10.578, 6.283, 25.391], [5.84, 6.329, 20.0], [7.194, 8.081, 19.792], [5.652, 4.532, 23.577], [2.927, 1.031, 23.378], [1.782, 4.457, 19.711], [1.517, 6.284, 23.865], [2.886, 9.787, 25.338], [4.18, 4.531, 24.965], [8.137, 2.786, 25.347], [8.18, 4.529, 23.384], [8.028, 9.635, 16.13], [3.197, 4.578, 21.191], [10.97, 6.235, 19.881], [8.179, 1.038, 23.384], [4.289, 2.818, 21.442], [8.179, 8.033, 23.383], [5.327, 9.782, 25.389], [4.18, 1.031, 24.963], [7.057, 2.777, 21.733], [6.766, 6.282, 23.867], [9.58, 9.852, 21.428], [4.181, 8.031, 24.966], [8.136, 9.786, 25.338], [9.815, 8.031, 19.822], [2.93, 4.535, 23.379], [4.27, 9.818, 21.374], [9.431, 8.033, 24.967], [10.58, 2.782, 25.388], [10.9, 1.032, 23.573], [1.774, 9.737, 21.574], [1.784, 2.76, 21.724], [5.327, 2.78, 25.392], [4.226, 3.58, 15.563], [1.79, 6.316, 21.619], [3.173, 1.035, 21.201], [8.137, 6.284, 25.34], [1.836, 7.938, 19.472], [7.043, 6.322, 21.716], [2.929, 8.033, 23.383], [1.517, 9.783, 23.863], [9.432, 1.033, 24.968], [1.479, 8.014, 16.837], [3.728, 7.496, 16.356], [5.45, 9.325, 15.848], [7.839, 0.965, 17.558], [4.313, 6.276, 21.433], [6.666, 9.144, 13.566], [7.483, 4.559, 15.533], [5.065, 5.725, 16.304], [7.107, 10.458, 11.673], [4.626, 4.564, 19.564], [1.802, 1.106, 19.67], [9.734, 1.152, 19.599], [9.623, 2.75, 21.62], [1.615, 1.853, 16.065], [2.711, 3.335, 13.81], [6.282, 2.874, 14.399], [9.767, 4.346, 19.655], [6.15, 9.793, 17.984], [5.419, 4.291, 10.271], [8.235, 4.488, 17.807], [9.135, 5.524, 14.266], [8.577, 7.993, 17.705], [10.169, 1.65, 14.452], [6.354, 7.006, 14.869], [9.801, 7.449, 15.38], [6.647, 6.278, 17.928], [6.378, 2.864, 17.995], [4.188, 1.898, 17.285], [9.395, 9.48, 14.355], [3.762, 5.296, 13.26]]}, "notes_on_the_results": {"known_limit": "Where our DFT code holds a lanthanide's 4f shell in the core, it uses pslibrary's PAW files with an added f projector. That projector was set by agreement with VASP, so a repeat in VASP isn't wholly independent. "}, "run_times": ["melt and quench of 2 cells with the learned potential PET-MAD, 64 runs (174 atoms): 2,315 to 6,805 s each on 4 vCPUs (AMD EPYC, Intel Xeon).", "r²SCAN relaxation in our DFT code, 128 runs (174 atoms): 188 to 1,014 s each on 16 vCPUs (AMD EPYC, Intel Xeon).", "HSE06 single point in our DFT code, 4 runs (174 atoms): 614 to 946 s each on 16 vCPUs (AMD EPYC, Intel Xeon)."]}